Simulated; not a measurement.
{"formula": "FrTl2In", "space_group": "P2_1/m", "property": "optical response and colour of a metal", "method": {"name": "r²SCAN", "program": "dft", "known_error": "In our tests on 21 metals, its reflectance near 633 nm missed the measured one by 4 percentage points in the median, but by 19 to 28 in copper, TiN and AuAl₂, and in an earlier test by 38 in VN."}, "notes": ["The spectrum is that of independent particles, without local fields or spin–orbit coupling. The free electrons' damping isn't calculated, but taken as 0.1 eV. The transitions between bands are smeared by 0.1 eV, and their lifetimes, which would smooth peaks and dips, are left out.", "The lowest plasmon is taken as the first energy at which ε₁ rises through zero with an ε₂ under 2, or under 5 if that zero is sharp. The strongest peak of energy loss can lie far higher.", "The remaining notes are on the crystal's structure and ground state.", "Nearly all the compounds of Fr from which the hull is built are copies of like elements' compounds, so a missing competing phase is likelier than usual."], "structure": {"cell": {"a": 6.982, "b": 5.038, "c": 9.4, "beta": 111.23}, "sites": [["Fr", "2e", 0.2053, 0.25, 0.4171], ["Tl", "2e", 0.1419, 0.25, 0.8952], ["Tl", "2e", 0.5973, 0.25, 0.2071], ["In", "2e", 0.6856, 0.25, 0.8942]], "relaxed_in": "r²SCAN", "starting_structure": "a guess, made by putting other elements into another crystal's structure, with its cell estimated from like compounds, by learned potentials and a fit to DFT's volumes"}, "values": {"unscreened_plasma_energy_of_free_electrons_eV": 3.82, "least_unscreened_plasma_energy_over_polarisations_eV": 1.04, "polarisation_of_plasmon_and_onset": "in the direction in which the crystal conducts best", "lowest_plasmon_eV": 7.9, "interband_onset_eV": null, "reflectance_percent": {"450 nm": 60, "550 nm": 59, "633 nm": 58, "650 nm": 57}, "permittivity_at_633_nm": {"ε1": -1.6, "ε2": 17}, "interband_ε2": {"0.5 eV": 41, "0.75 eV": 37, "1 eV": 29, "1.25 eV": 19, "1.5 eV": 15, "2 eV": 17, "3 eV": 9.0, "5 eV": 2.4}, "plasmonic_quality_−ε1/ε2_at_633_nm": 0.09, "colour_CIELAB": {"L*": 82, "a*": -1, "b*": 0, "C*": 1}, "sunlight_absorbed_by_an_opaque_piece_percent": 40, "daylight_through_a_10_nm_film_percent": 27, "width_of_hyperbolic_range_eV": 0.44, "absorption_of_a_small_sphere_in_water_um2_per_um3": {"400 to 700 nm": 19, "700 to 1350 nm": 4.1}, "mean_interband_ε2_from_800_to_2500_nm": 28}, "ground_state": {"method": "r²SCAN", "program": "dft", "energy_above_hull_meV_per_atom": 28, "magnetic_order": "none"}, "notes_on_the_results": {"notes": ["A reflectance is a flat surface's at normal incidence, and the colour is that of its mirror reflection in daylight. They and ε are means over polarisations. The film is free-standing, and the sunlight is AM1.5G. The sphere is far smaller than the wavelength, and a value for a range is a mean over photon energy.", "The crystal is so anisotropic that the film is calculated from the whole tensor of ε, and not from its mean. The film's value is the daylight that passes through flat grains which are much wider than the wavelength, averaged over all their orientations, for unpolarised light that falls face on. A single crystal 10 nm thick would pass 24 to 29%, depending on its orientation. A film whose grains are far smaller than its thickness would pass 27%, by Bruggeman's effective medium. We haven't tested either model of the grains against a measured film, and grains of a size between them can give a value outside both.", "The free electrons' plasma energy is 3.82 eV (5.2 along b, 4.0 along a and 1.0 perpendicular to the ab plane). The plasmon is given for light polarised in the direction in which the crystal conducts best. With the transitions between bands, the lowest plasmon lies at 7.90 eV, where that polarisation's ε₁ rises through zero and ε₂, with the free electrons' part, is 0.66.", "For light polarised in the direction in which the crystal conducts best, the ε₂ of the transitions between bands is already over 1 at 0.3 eV, the lowest energy that is looked at, so no onset is given. A clear window, in which it stays under 1 just above the plasmon, is looked for only where the plasmon lies under 5 eV.", "At 633 nm, by axis, ε is −10 + 18i along b, −8.4 + 16i along a and 14 + 17i perpendicular to the ab plane. Depending on the polarisation, the reflectance runs from 46 to 65%, a contrast of 19 points.", "Between 0.5 and 5 eV, a small sphere of it in water absorbs with its most prominent peak at 4.92 eV, where its cross-section for each volume is 189 μm² per μm³ and ε is −2.5 + 1.7i for the polarisation that absorbs most. The sphere's plasmon needs ε₁ near −3.5 and a small ε₂.", "From 0.81 eV to 1.25 eV the crystal is hyperbolic: ε₁ is negative for one polarisation and positive for another, and in both larger in size than ε₂. The loss matters least at 1.00 eV, where ε is −36 + 28i along b and 13 + 6.8i nearly perpendicular to the ab plane. Its lower end is set by the negative ε₁, and just beyond it ε is −52 + 52i along b. Its upper end is set by the negative ε₁, and just beyond it ε is −20 + 20i along b."]}, "run_times": {"this_property": ["r²SCAN single point with independent-particle optics (8 atoms, 200 k-points, 81 empty bands, k·p interpolation between the k-points): 55 min on 4 vCPUs (AMD EPYC)."]}}